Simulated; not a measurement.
{"formula": "CsYbS2", "space_group": "P6_3/mmc", "property": "phonon spectrum", "method": {"name": "harmonic phonons by finite displacements in r²SCAN+rVV10", "program": "The DFT code for the forces and phonopy 4.13 for the interpolation, with our own scripts for the force constants and sums", "known_error": "In our tests on crystals that r²SCAN makes magnetic metals, the highest optical frequency at Γ, without any longitudinal shift, was typically 4% from the measured one and at worst 19% (12 crystals), but it gave a stable ferromagnet (hcp Co) a large imaginary mode in two programs."}, "notes": ["The force constants are from frozen waves at 6 distinct wavevectors, on a superlattice that is at least 8 Å across.", "Its magnetic state has less symmetry than its space group, as has any distortion that comes with it, which can split modes, and where it makes two kinds of one named point, the softer is listed.", "The electrons are smeared by 0.15 eV, which weakens any anomaly that comes from the Fermi surface.", "The sums over the modes are given whether or not the crystal survives to each temperature, and leave out anharmonicity, thermal expansion, the electrons' part and the spins' part.", "The k-points can move a metal's low modes far: in our tests a denser mesh raised one by half in one metal, and made a large imaginary one real in another.", "The spectrum is that of this magnetic state, and weak moments that the real metal lacks could hide an instability.", "An instability that the Fermi surface causes between the calculated wavevectors could be missed, as could a weak one to a uniform strain.", "The Debye temperature is that of a Debye spectrum with the same mean frequency, and can lie far from the usual one, which rests on the sound waves.", "The dispersion's lines are in the reciprocal axes of the conventional cell, and run from Γ up to the wave that doubles the primitive cell. A point with * is interpolated, which is least sure for the lowest branches, and can make a real mode imaginary. On a superlattice under 10 Å across, a low mode with * can be off by half or more, as one was in our test of HfVGe. The moments make some equivalent directions unlike. Each line is only one of those, and its indices don't say which.", "The values leave out spin–orbit coupling.", "The remaining notes are on the crystal's structure and ground state.", "r²SCAN binds trivalent Yb too weakly, by about 0.6 eV for each Yb atom beyond its usual error, and divalent YbCl₂ by 0.4, in our tests against measurement. It also puts Yb's filled 4f levels too high, which narrows the gap of a compound of divalent Yb or closes it.", "r²SCAN+rVV10 can give a metal moments that are too large, or that the real one lacks, and can choose the wrong order."], "caution": "Some of these results are doubtful; see the notes after them.", "values": {"has_imaginary_modes": null, "highest_frequency_cm-1": 270, "optical_frequencies_at_gamma_cm-1": [37, 37, 48, 49, 62, 62, 72, 80, 106, 190, 190, 191, 191, 202, 203, 203, 204, 228, 243, 268, 270], "frequencies_at_zone_boundary_cm-1": {"A": [22, 22, 22, 22, 41, 41, 57, 57, 57, 57, 99, 99, 191, 191, 191, 191, 203, 203, 203, 203, 235, 235, 269, 269], "M": [55, 56, 67, 69, 71, 79, 80, 82, 85, 91, 122, 124, 204, 204, 208, 209, 210, 210, 215, 222, 238, 240, 254, 259], "L": [56, 56, 68, 68, 74, 74, 81, 81, 88, 88, 123, 123, 204, 204, 208, 208, 210, 210, 219, 219, 239, 239, 257, 257]}, "dispersion_cm-1": {"(ζ, 0, 0)": {"ζ = 0": [0, 0, 0, 37, 37, 48, 49, 62, 62, 72, 80, 106, 190, 190, 191, 191, 202, 203, 203, 204, 228, 243, 268, 270], "ζ = 1/8*": [26, 27, 46, 47, 48, 50, 56, 64, 70, 77, 82, 103, 191, 192, 196, 197, 204, 205, 210, 211, 226, 241, 261, 264], "ζ = 1/4*": [46, 50, 50, 53, 66, 67, 69, 71, 86, 94, 96, 100, 194, 195, 207, 208, 208, 210, 216, 226, 230, 238, 246, 251], "ζ = 3/8*": [53, 55, 62, 64, 70, 75, 77, 79, 87, 91, 117, 117, 200, 200, 210, 210, 211, 215, 216, 223, 238, 240, 247, 252], "ζ = 1/2": [55, 56, 67, 69, 71, 79, 80, 82, 85, 91, 122, 124, 204, 204, 208, 209, 210, 210, 215, 222, 238, 240, 254, 259]}, "(ζ, ζ, 0)": {"ζ = 0": [0, 0, 0, 37, 37, 48, 49, 62, 62, 72, 80, 106, 190, 190, 191, 191, 202, 203, 203, 204, 228, 243, 268, 270], "ζ = 1/6*": [48, 55, 56, 56, 68, 69, 76, 78, 87, 92, 101, 104, 200, 200, 201, 202, 214, 223, 224, 225, 230, 237, 241, 247], "ζ = 1/4*": [59, 63, 69, 69, 69, 73, 84, 88, 96, 97, 115, 115, 203, 204, 204, 206, 215, 219, 229, 230, 239, 241, 242, 244], "ζ = 1/3*": [66, 67, 69, 69, 72, 73, 84, 84, 110, 110, 112, 112, 203, 203, 204, 204, 218, 221, 235, 237, 239, 240, 240, 241], "ζ = 1/2": [55, 56, 67, 69, 71, 79, 80, 82, 85, 91, 122, 124, 204, 204, 208, 209, 210, 210, 215, 222, 238, 240, 254, 259]}, "(0, 0, ζ)": {"ζ = 0": [0, 0, 0, 37, 37, 48, 49, 62, 62, 72, 80, 106, 190, 190, 191, 191, 202, 203, 203, 204, 228, 243, 268, 270], "ζ = 1/8*": [6, 6, 11, 35, 35, 50, 50, 62, 62, 67, 84, 106, 190, 190, 191, 191, 202, 203, 203, 204, 228, 242, 268, 270], "ζ = 1/4*": [11, 11, 21, 32, 32, 52, 52, 59, 61, 61, 89, 104, 190, 190, 191, 191, 202, 203, 203, 204, 230, 240, 268, 270], "ζ = 3/8*": [17, 17, 27, 27, 31, 51, 55, 55, 59, 59, 94, 102, 191, 191, 191, 191, 202, 203, 203, 203, 232, 238, 269, 269], "ζ = 1/2": [22, 22, 22, 22, 41, 41, 57, 57, 57, 57, 99, 99, 191, 191, 191, 191, 203, 203, 203, 203, 235, 235, 269, 269]}}, "density_of_states": {"bin_width_cm-1": 20, "percent_of_modes": [0, 1, 10, 18, 13, 6, 1, 0, 0, 5, 23, 14, 8, 1]}, "mean_frequency_cm-1": 149, "mean_frequency_by_element_cm-1": {"Cs": 68, "Yb": 101, "S": 213}, "debye_temperature_of_the_mean_frequency_K": 285, "widest_gap_cm-1": 66, "branch_groups": [{"branches": 12, "range_cm-1": [0, 124], "kinetic_energy_percent": {"Cs": 50, "Yb": 45}}, {"branches": 12, "range_cm-1": [190, 270], "kinetic_energy_percent": {"S": 94}}], "zero_point_energy_meV_per_atom": 27.6, "vibrational_free_energy_meV_per_atom": {"50 K": 27, "100 K": 21, "200 K": -2, "298 K": -36, "600 K": -184, "1000 K": -439}, "vibrational_entropy_J_per_K_mol_atoms": {"50 K": 5.7, "100 K": 14.8, "200 K": 28.7, "298 K": 37.9, "600 K": 54.8, "1000 K": 67.5}, "isochoric_heat_capacity_J_per_K_mol_atoms": {"50 K": 9.4, "100 K": 17.0, "200 K": 22.3, "298 K": 23.7, "600 K": 24.6, "1000 K": 24.8}, "isochoric_specific_heat_at_298_K_J_per_g_K": 0.256, "mean_on_site_force_constant_N_per_m": {"Cs": 39, "Yb": 126, "S": 88}, "rms_displacement_along_one_axis_at_298_K_Å": null, "rms_displacement_along_one_axis_at_0_K_Å": null, "rms_displacement_by_axis_at_298_K_Å": null}, "structure": {"cell": {"a": 4.035, "c": 15.827}, "sites": [["Cs", "2c", "1/3", "2/3", 0.25], ["Yb", "2a", 0, 0, 0], ["S", "4f", "1/3", "2/3", 0.5895]], "relaxed_in": "r²SCAN+rVV10", "starting_structure": "a calculated one from the Materials Project"}, "ground_state": {"method": "r²SCAN+rVV10", "program": "dft", "energy_above_hull_meV_per_atom": 0, "magnetic_order": "antiferromagnetic"}, "notes_on_the_results": {"notes": ["The mode of 22 cm⁻¹ at A is within the calculation's noise of zero, and so might be imaginary.", "The zone's boundary is listed only where a wave doubles the cell. The softest mode there has 51% of its kinetic energy on Yb, 31% on Cs and 17% on S, and moves the atoms mostly perpendicular to c.", "A mode at Γ or on the zone's boundary is too soft, beside the calculation's noise, to be sure of its frequency or that it's real, so the displacements are unsettled and may be far off, and the sums at 50 to 200 K are less sure than the rest.", "It's calculated as a metal, without LO–TO splitting, so if the real crystal has a gap, the top of each band of modes may be too low.", "The forces are those of its calculated antiferromagnetic order at 0 K.", "The remaining notes are on the crystal's structure and ground state.", "With an open 4f shell on Yb, the crystal may really have a gap: in our tests r²SCAN left none in NaYbS₂, to which HSE06 gave 2.2 eV."]}, "run_times": {"this_property": ["r²SCAN+rVV10 single point, 30 runs (spin-polarised): from 2.4 min (16 atoms, 192 k-points) to 89 min (32 atoms, 96 k-points) on 16 vCPUs (AMD EPYC), summing to 16 h.", "r²SCAN+rVV10 single point, 13 runs (spin-polarised): from 12 min (16 atoms, 192 k-points) to 64 min (32 atoms, 96 k-points) on 32 vCPUs, summing to 7.0 h.", "r²SCAN+rVV10 single point, with its SCF unconverged, 13 runs (spin-polarised): from 24 min (16 atoms, 192 k-points) to 59 min (32 atoms, 96 k-points) on 16 vCPUs (AMD EPYC), summing to 9.8 h.", "r²SCAN+rVV10 single point, with its SCF unconverged, 2 runs (32 atoms, 220 k-points, spin-polarised): 36 to 41 min each on 32 vCPUs (AMD EPYC).", "phonopy, phonon spectrum and thermal properties from given force constants (8 atoms): 1 s on 4 vCPUs (AMD EPYC).", "phonopy, phonon density of states from given force constants (8 atoms): 1 s on 4 vCPUs (AMD EPYC).", "phonopy, phonon dispersion from given force constants (8 atoms): 1 s on 4 vCPUs (AMD EPYC).", "Together these used 679 vCPU-hours."]}}